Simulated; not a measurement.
{"material": "amorphous SiO₂/largely crystalline HfO₂ with an oxide layer of 50% Ba and 50% In", "family": "dipole layers between amorphous silica and largely crystalline hafnia", "design": {"dopant": "In", "codopant": "Ba", "share": 50}, "added_cations_1e14_per_cm2": {"Ba": 3.63, "In": 3.63}, "method": "Learned potentials made this structure. NEP89 quenched the two films, and PET-MAD relaxed them, and then, with every mass set to 25 u, melted the middle of the stack at 5000 K, held it at 3200 K for 4.5 ps, cooled it to 1400 K in 9 ps and then to 100 K, and relaxed it. r²SCAN at 500 eV (PAW, Γ point, dipole correction) then relaxed it for up to 12 steps, towards 0.12 eV/Å. Atoms tagged 0 stayed where the potentials put them, and those tagged 2 moved as one body. The undoped stacks' and crystalline oxides' values were calculated beforehand in the DFT code, with the same PAW files. A threshold shift is the vacuum step of a blank, which is the same stack with a layer of HfO₂, less this stack's.", "check_against_measurements": "This method missed its check: for six elements, differences between mean shifts were 0.32 V off, where 0.25 was allowed and predicting no change gives 0.44. That supports a large change's direction, and not its size. The other quantities are unchecked. No measured shift was compared for Ba. No measured shift was compared for In.", "limits": "There is no silicon channel, gate metal or fixed charge, and the layer was put at the interface by hand. The potentials have no explicit long-range electrostatics. PET-MAD's energies favour large dipoles more than r²SCAN's do, so it probably exaggerates differences between layers. The slab's free faces can set its gap. The melt's height is fixed by an assumed volume for each oxide, which the added thickness mostly repeats.", "note": "This is one small glass. Its step scatters from glass to glass by 0.6 to 1.2 V, depending on the layer, so only the mean of many is a prediction. A state's shares are as the DFT code divides it among the atoms, and another division would give other shares.", "zero_of_the_shifts": "The blank only adds HfO₂ to HfO₂, which should shift nothing, yet its vacuum step lies 0.26 ± 0.05 V from that of the stack with no layer, for an unknown cause. So the zero of these shifts is unsure by about that much, and those from the blank were mostly more negative than the measured ones.", "threshold_shift_of_all_cells_V": {"mean": -0.942, "standard_error": 0.076, "cells": 127, "mean_from_the_stack_with_no_layer": -0.672}, "r2SCAN": {"vacuum_step_hafnia_less_silica_eV": -1.46, "slab_gap_eV": 3.131, "highest_filled_state_shares": {"O": 0.94, "Si": 0.04, "Hf": 0.0, "Ba": 0.02, "In": 0.0}, "lowest_empty_state_shares": {"O": 0.56, "Si": 0.06, "Hf": 0.02, "Ba": 0.03, "In": 0.33}, "threshold_shift_V": 0.369, "largest_force_left_eV_per_angstrom": 0.104, "dopants": {"Ba": {"effective_coordination_number": 5.59, "oxygen_bond_angstrom": 2.731, "share_of_its_oxygens_on_Si": 0.85, "share_of_its_oxygens_on_Hf": 0.35}, "In": {"effective_coordination_number": 4.67, "oxygen_bond_angstrom": 2.11, "share_of_its_oxygens_on_Si": 0.47, "share_of_its_oxygens_on_Hf": 0.68}}, "Si_O_Si_bridges": 39, "oxygens_on_one_Si": 18, "O_O_bonds": 0}, "structure_from_the_learned_potentials": {"cell_angstrom": [10.5, 10.5, 30.0], "elements": "O O O Si O O Si Si O O O O O O Si O O Si Si O O O Si O O Si Si Si Si O O O Si Si O O O O O O O O O Si O Si O O O O O O Si Si Si O Si O Si O Si O O Si O Si Si O O O O O O O Hf Hf O O O Hf O O O Hf O Hf Hf O O O O Hf O Hf O O Hf O Hf O Hf O O Hf O Hf O O O O O O Hf O O O O Hf Hf Hf O O O O O Hf O Hf O O O Hf Hf Hf O O Hf O Hf O O O O O O Ba O O O In Ba O O O O Ba O In In In Ba O", "tags": "010101000100110001111001111100000010100001110011001100111000000011110011212111122111122221111111211112222122122221112211222111121211211221221121111111111111111111", "positions_angstrom": [[1.491, 1.993, 9.096], [2.07, 3.971, 10.666], [9.067, 2.102, 5.59], [1.242, 4.864, 16.327], [9.126, 8.83, 7.748], [1.25, 6.15, 11.636], [10.117, 4.784, 8.472], [3.852, 3.66, 6.759], [1.049, 8.034, 7.815], [5.541, 8.619, 10.138], [8.272, 7.332, 5.748], [5.706, 0.946, 8.317], [7.268, 2.235, 10.014], [0.298, 10.179, 9.18], [5.2, 6.271, 7.374], [8.322, 10.027, 5.553], [3.523, 3.583, 8.319], [0.58, 1.011, 9.99], [0.726, 4.654, 11.243], [7.298, 9.683, 16.728], [8.997, 7.692, 16.115], [2.605, 4.09, 5.847], [10.39, 8.672, 8.751], [1.425, 0.751, 11.363], [9.597, 7.158, 12.7], [8.235, 1.45, 11.085], [6.183, 4.643, 15.536], [8.605, 9.269, 15.851], [1.323, 4.971, 6.222], [8.034, 4.657, 5.944], [4.728, 7.453, 6.368], [4.507, 6.543, 8.821], [7.152, 0.854, 9.068], [3.943, 8.838, 6.664], [2.98, 8.018, 10.509], [4.949, 4.838, 6.67], [10.106, 4.754, 10.069], [9.481, 3.463, 7.768], [6.614, 1.457, 5.872], [8.233, 0.871, 7.849], [0.058, 4.29, 5.482], [7.744, 10.458, 10.338], [0.02, 4.072, 12.586], [4.246, 8.041, 9.459], [1.112, 4.947, 7.85], [1.286, 8.006, 6.202], [9.763, 1.713, 10.59], [3.643, 2.008, 10.6], [4.82, 10.1, 6.237], [6.773, 6.34, 7.635], [8.339, 9.586, 14.301], [10.259, 7.902, 10.206], [9.26, 3.594, 6.151], [5.319, 1.043, 6.727], [2.738, 2.934, 9.583], [2.132, 3.941, 15.36], [2.948, 1.185, 11.829], [9.29, 6.03, 7.833], [9.034, 8.709, 6.123], [0.013, 8.662, 5.474], [8.076, 6.075, 6.751], [2.578, 8.879, 5.814], [1.52, 6.485, 5.725], [8.101, 0.973, 6.226], [10.145, 4.857, 15.774], [3.047, 8.676, 11.979], [0.333, 7.496, 11.685], [4.047, 7.914, 12.938], [3.565, 8.89, 8.243], [4.25, 2.17, 6.331], [3.623, 10.222, 12.027], [5.322, 3.647, 14.571], [6.841, 5.36, 23.82], [6.797, 4.21, 20.456], [4.129, 5.598, 23.919], [4.164, 10.124, 20.033], [9.332, 5.824, 18.607], [9.789, 10.356, 16.255], [3.038, 1.778, 17.016], [4.245, 1.695, 23.959], [8.153, 0.246, 23.961], [5.29, 9.186, 18.471], [4.295, 3.931, 18.944], [9.766, 8.828, 20.291], [5.623, 6.69, 19.978], [6.91, 7.288, 23.133], [1.346, 3.554, 22.35], [5.207, 7.31, 24.352], [10.426, 3.478, 23.939], [9.75, 3.666, 19.984], [2.33, 6.395, 20.914], [7.108, 10.302, 18.696], [1.844, 9.772, 16.226], [0.414, 5.23, 19.822], [8.334, 1.293, 21.576], [4.743, 0.676, 15.138], [9.503, 9.068, 23.755], [10.445, 7.06, 20.666], [2.59, 2.671, 18.79], [5.525, 1.085, 17.921], [9.599, 1.711, 19.968], [7.969, 8.046, 24.526], [8.256, 6.171, 21.988], [9.119, 5.097, 23.513], [5.636, 1.944, 22.526], [4.119, 10.402, 16.878], [2.659, 2.104, 22.877], [4.839, 5.385, 22.105], [3.343, 1.401, 20.095], [2.274, 5.01, 23.356], [2.923, 10.487, 24.119], [8.428, 9.001, 22.044], [6.331, 3.866, 22.371], [1.672, 6.422, 16.04], [3.269, 9.533, 21.736], [2.014, 3.91, 20.42], [10.202, 6.757, 23.999], [4.118, 8.924, 23.589], [3.945, 5.636, 20.085], [0.658, 10.367, 17.803], [4.576, 3.645, 24.434], [5.437, 0.005, 24.079], [7.964, 3.285, 23.418], [9.236, 10.336, 18.889], [5.234, 5.89, 15.867], [7.575, 6.308, 19.896], [6.093, 0.18, 20.469], [9.33, 1.79, 23.296], [6.99, 6.238, 17.876], [0.151, 0.34, 23.906], [7.9, 8.27, 19.558], [2.225, 7.942, 17.25], [6.773, 0.105, 22.453], [8.596, 5.926, 16.791], [0.548, 8.427, 18.358], [2.822, 7.338, 23.815], [1.632, 0.208, 22.386], [1.341, 4.513, 17.921], [1.238, 6.815, 22.607], [5.743, 8.759, 22.186], [0.298, 1.897, 21.823], [0.054, 5.078, 21.98], [0.78, 8.784, 22.722], [0.559, 10.334, 20.601], [4.006, 8.406, 16.31], [6.488, 9.01, 12.309], [7.633, 5.261, 14.849], [8.067, 1.445, 12.648], [7.845, 1.801, 18.847], [9.46, 5.373, 13.75], [0.246, 0.233, 13.814], [0.737, 1.734, 18.618], [6.871, 3.807, 16.766], [1.38, 8.603, 12.383], [2.736, 1.959, 13.213], [3.439, 5.827, 13.964], [3.384, 6.731, 18.434], [6.196, 3.025, 18.674], [3.584, 2.422, 15.051], [5.264, 7.269, 17.546], [7.124, 1.493, 15.13], [2.791, 9.81, 18.51]]}, "structure_after_r2SCAN": {"cell_angstrom": [10.5, 10.5, 30.0], "elements": "O O O Si O O Si Si O O O O O O Si O O Si Si O O O Si O O Si Si Si Si O O O Si Si O O O O O O O O O Si O Si O O O O O O Si Si Si O Si O Si O Si O O Si O Si Si O O O O O O O Hf Hf O O O Hf O O O Hf O Hf Hf O O O O Hf O Hf O O Hf O Hf O Hf O O Hf O Hf O O O O O O Hf O O O O Hf Hf Hf O O O O O Hf O Hf O O O Hf Hf Hf O O Hf O Hf O O O O O O Ba O O O In Ba O O O O Ba O In In In Ba O", "tags": "010101000100110001111001111100000010100001110011001100111000000011110011212111122111122221111111211112222122122221112211222111121211211221221121111111111111111111", "positions_angstrom": [[1.491, 1.993, 9.096], [2.168, 3.956, 10.653], [9.067, 2.102, 5.59], [1.387, 4.732, 16.103], [9.126, 8.83, 7.748], [1.31, 6.136, 11.552], [10.117, 4.784, 8.472], [3.852, 3.66, 6.759], [1.049, 8.034, 7.815], [5.51, 8.617, 10.179], [8.272, 7.332, 5.748], [5.706, 0.946, 8.317], [7.283, 2.22, 10.024], [0.299, 10.18, 9.151], [5.2, 6.271, 7.374], [8.322, 10.027, 5.553], [3.523, 3.583, 8.319], [0.584, 0.996, 9.98], [0.802, 4.624, 11.203], [7.389, 9.303, 16.566], [9.081, 7.35, 15.813], [2.605, 4.09, 5.847], [10.39, 8.672, 8.751], [1.464, 0.693, 11.314], [9.641, 7.093, 12.622], [8.242, 1.396, 11.083], [6.312, 4.512, 15.273], [8.698, 8.946, 15.656], [1.323, 4.971, 6.222], [8.034, 4.657, 5.944], [4.728, 7.453, 6.368], [4.507, 6.543, 8.821], [7.152, 0.854, 9.068], [3.943, 8.838, 6.664], [2.962, 7.977, 10.476], [4.949, 4.838, 6.67], [10.15, 4.709, 10.063], [9.481, 3.463, 7.768], [6.614, 1.457, 5.872], [8.233, 0.871, 7.849], [0.058, 4.29, 5.482], [7.734, 10.432, 10.316], [0.178, 4.032, 12.563], [4.243, 8.037, 9.459], [1.112, 4.947, 7.85], [1.286, 8.006, 6.202], [9.773, 1.672, 10.605], [3.687, 1.911, 10.502], [4.82, 10.1, 6.237], [6.773, 6.34, 7.635], [8.419, 9.406, 14.144], [10.262, 7.886, 10.173], [9.26, 3.594, 6.151], [5.319, 1.043, 6.727], [2.766, 2.892, 9.563], [2.316, 3.788, 15.206], [2.995, 1.101, 11.743], [9.29, 6.03, 7.833], [9.034, 8.709, 6.123], [0.013, 8.662, 5.474], [8.076, 6.075, 6.751], [2.578, 8.879, 5.814], [1.52, 6.485, 5.725], [8.101, 0.973, 6.226], [10.278, 4.656, 15.622], [3.027, 8.593, 11.96], [0.356, 7.46, 11.628], [3.964, 7.789, 12.941], [3.565, 8.89, 8.243], [4.25, 2.17, 6.331], [3.636, 10.132, 11.992], [5.501, 3.398, 14.425], [6.886, 5.202, 23.567], [6.87, 4.041, 20.211], [4.174, 5.439, 23.667], [4.236, 9.895, 19.806], [9.349, 5.588, 18.439], [9.869, 10.015, 16.125], [3.215, 1.623, 16.833], [4.291, 1.536, 23.707], [8.198, 0.087, 23.709], [5.367, 9.064, 18.223], [4.408, 3.779, 18.688], [9.824, 8.676, 20.116], [5.689, 6.556, 19.807], [6.956, 7.129, 22.881], [1.392, 3.395, 22.098], [5.253, 7.152, 24.1], [10.472, 3.319, 23.686], [9.928, 3.482, 19.757], [2.365, 6.23, 20.618], [7.221, 10.129, 18.462], [1.939, 9.661, 16.01], [0.522, 5.107, 19.576], [8.409, 1.116, 21.319], [4.881, 0.463, 14.872], [9.549, 8.909, 23.502], [10.482, 6.907, 20.44], [2.696, 2.514, 18.582], [5.772, 0.955, 17.525], [9.717, 1.556, 19.72], [8.015, 7.887, 24.274], [8.302, 6.012, 21.736], [9.165, 4.938, 23.261], [5.682, 1.785, 22.274], [4.242, 10.262, 16.637], [2.705, 1.945, 22.625], [4.885, 5.226, 21.852], [3.497, 1.21, 19.817], [2.32, 4.851, 23.104], [2.969, 10.328, 23.866], [8.474, 8.842, 21.792], [6.376, 3.707, 22.119], [1.797, 6.27, 15.711], [3.305, 9.352, 21.498], [2.138, 3.751, 20.195], [10.248, 6.598, 23.747], [4.164, 8.766, 23.336], [4.019, 5.493, 19.805], [0.775, 10.133, 17.661], [4.622, 3.486, 24.182], [5.482, -0.154, 23.827], [8.009, 3.126, 23.165], [9.338, 10.156, 18.688], [5.322, 5.738, 15.544], [7.626, 6.188, 19.665], [6.162, 0.022, 20.202], [9.376, 1.631, 23.044], [7.064, 6.189, 17.657], [0.197, 0.181, 23.654], [7.982, 8.137, 19.352], [2.34, 7.77, 16.939], [6.818, -0.054, 22.201], [8.63, 5.606, 16.624], [0.687, 8.169, 18.096], [2.868, 7.179, 23.562], [1.678, 0.049, 22.133], [1.476, 4.436, 17.712], [1.284, 6.656, 22.355], [5.789, 8.6, 21.934], [0.366, 1.711, 21.583], [0.109, 4.925, 21.731], [0.826, 8.625, 22.47], [0.696, 10.161, 20.295], [4.111, 8.304, 16.023], [6.35, 9.118, 12.429], [7.713, 5.092, 14.565], [8.064, 1.361, 12.64], [7.987, 1.648, 18.568], [9.583, 5.355, 13.676], [0.346, 0.11, 13.803], [0.863, 1.562, 18.37], [7.077, 3.812, 16.576], [1.372, 8.576, 12.331], [2.849, 1.94, 13.085], [3.548, 5.454, 13.529], [3.527, 6.592, 18.141], [6.316, 2.869, 18.44], [3.757, 2.256, 14.898], [5.374, 7.166, 17.193], [7.304, 1.311, 15.127], [2.889, 9.621, 18.275]]}, "run_times": ["melt and quench of 2 cells with the learned potential PET-MAD, 64 runs (162 atoms): 2,210 to 11,181 s each on 4 vCPUs (AMD EPYC, Intel Xeon).", "r²SCAN relaxation, 127 runs (162 atoms): 112 to 1,257 s each on 16 vCPUs (AMD EPYC, Intel Xeon).", "HSE06 single point, 4 runs (162 atoms): 539 to 985 s each on 16 vCPUs (AMD EPYC, Intel Xeon)."]}